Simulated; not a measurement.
{"formula": "Hg3MnTe4", "space_group": "P-43m", "property": "orbital make-up of the electronic states", "method": {"name": "r²SCAN+rVV10, with Löwdin's projections of the states", "program": "our DFT code", "known_error": "In our tests on 61 crystals, our DFT code and VASP agreed within 0.05 eV on a centre and 1 point on a share nine times in ten, but another choice of orbitals often changes a share by 10 to 60% of itself, and typically moves a centre by 0.1 eV, or by 0.3 for an early metal's d and 0.7 for a metal's p."}, "notes": ["Our DFT code projects the states on free atoms' orbitals, made orthogonal by Löwdin's method, and our own script averages over energy, so counts and shares are approximate.", "A shell's centre is the mean energy of the middle 80% of its filled states, over all its element's atoms, and its marks are the means around their 10% and 90% points. Its count includes its share of the bonds, so a formally empty shell has one too.", "Energies are from the valence-band top, and states are counted down to −12 eV, or −17 for Hg 5d, Te 5s and Te 5p. A shell may have gaps between its marks, so its centre is a mean and needn't be a level. Weight in a distant band can pull a mark far out, and the centre too.", "The shares of the highest filled and the lowest empty state are means over any states that are degenerate with them. Those within 0.3 eV can differ, since a flatter band nearby can outweigh that state.", "These states are calculated without spin–orbit coupling, which would split Hg 5d and Te 5p, and could mix or swap the make-up of the band edges.", "The remaining notes are on the crystal's structure and ground state.", "The ground state's band edges weren't searched for again with spin–orbit coupling, so its gap with that may be too wide. The ground state's two gaps alone don't show whether spin–orbit coupling has inverted the bands.", "Without a U, the gap in r²SCAN+rVV10 of a compound with moments on an open d shell can be several times too narrow.", "With spin–orbit coupling a gap in r²SCAN+rVV10 is usually too narrow, unless the bands are inverted, so it needn't be nearer the real one than the gap without.", "r²SCAN+rVV10 can choose the wrong magnetic order, or give one to a crystal that really has none."], "caution": "Some of these results are doubtful; see the notes after them.", "values": {"filled_shells": {"Hg 5d": {"electrons_per_atom": 10.0, "centre_eV": -6.92, "lower_mark_eV": -7.2, "upper_mark_eV": -6.2}, "Mn 3d": {"electrons_per_atom": 5.4, "centre_eV": -3.2, "lower_mark_eV": -4.0, "upper_mark_eV": -1.4}, "Te 5s": {"electrons_per_atom": 1.9, "centre_eV": -11.22, "lower_mark_eV": -11.6, "upper_mark_eV": -7.6}, "Te 5p": {"electrons_per_atom": 4.9, "centre_eV": -2.37, "lower_mark_eV": -5.6, "upper_mark_eV": -0.7}}, "shares_within_0.3_eV_of_the_valence_band_top_percent": {"Te 5p": 79, "Mn 3d": 11, "Hg 5d": 6, "the rest": 4}, "shares_within_0.3_eV_of_the_conduction_band_bottom_percent": {"Te 5s": 21, "Te 5p": 19, "Mn 3d": 4, "Hg 5d": 1, "the rest": 56}, "shares_of_the_highest_filled_state_percent": {"Te 5p": 78, "Mn 3d": 13, "Hg 5d": 6, "the rest": 3}, "shares_of_the_lowest_empty_state_percent": {"Te 5s": 26, "Te 5p": 10, "the rest": 64}}, "structure": {"cell": {"a": 6.463}, "sites": [["Hg", "3c", 0, 0.5, 0.5], ["Mn", "1a", 0, 0, 0], ["Te", "4e", 0.2432, 0.2432, 0.2432]], "relaxed_in": "r²SCAN+rVV10", "starting_structure": "a calculated one, made by putting other elements into a structure from the Materials Project or the Crystallography Open Database and relaxing it with the learned potential PET-OMat"}, "ground_state": {"method": "r²SCAN+rVV10", "program": "our DFT code", "energy_above_hull_meV_per_atom": 13, "magnetic_order": "antiferromagnetic"}, "notes_on_the_results": {"notes": ["At the conduction-band bottom the band is so light that few k-points lie near it, so the shares within 0.3 eV of it may be off by 10 points.", "The rest of the states lies in shells that aren't named, such as most elements' outer s, or in no orbital, as between the atoms. At the conduction-band bottom it is so large that the named shells are a poor description. Most metals' empty p shells aren't projected on, so their neighbours' counts and shares take in part of that weight."]}, "run_times": {"this_property": ["Our DFT code, r²SCAN+rVV10 single point with density of states (16 atoms, 75 k-points, 405-point k-mesh for the density of states, spin-polarised): 62 s on 16 vCPUs (AMD EPYC)."]}}